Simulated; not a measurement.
{"formula": "InGa3Sn2", "space_group": "Cmcm", "property": "plasma frequency and Fermi velocity", "method": {"name": "r²SCAN", "program": "The DFT code and BoltzTraP2 26.3.1", "known_error": "In our tests on 28 metals, its plasma frequencies missed the measured ones by 13% in the median and were mostly too high, most of all in the magnets Fe and FeSn, at 1.7 and 2.6 times the measured."}, "notes": ["BoltzTraP2 interpolated the bands from 12819 irreducible k-points. The sums over the Fermi surface are at 300 K, without spin–orbit coupling. The plasma frequency is Drude's, unscreened. All electrons are taken to have one mean free path λ, which isn't calculated. Correlations that make electrons heavier are left out.", "The remaining notes are on the crystal's structure and ground state.", "r²SCAN puts grey tin, the reference for Sn, about 0.1 eV per atom too far below white tin, the metal (against the real difference in Mehl et al., arXiv:2010.07168). So a metal's formation energy can be about 0.1 eV too high for each Sn atom, as our fit to measured intermetallics also finds, with a wide scatter. That changes its energy above the hull only where elemental Sn is a competing phase."], "values": {"plasma_frequency_eV": 8.03, "rms_fermi_velocity_1e5_m_per_s": 12.1, "resistivity_times_mean_free_path_1e-16_ohm_m2": 9.62, "lowest_plasma_frequency_eV": 6.68, "highest_plasma_frequency_eV": 10.13, "resistivity_times_mean_free_path_along_best_axis_1e-16_ohm_m2": 6.43, "resistivity_times_mean_free_path_along_worst_axis_1e-16_ohm_m2": 12.9}, "structure": {"cell": {"a": 13.107, "b": 7.616, "c": 5.725}, "sites": [["In", "4c", 0, 0.3342, 0.25], ["Ga", "4a", 0, 0, 0], ["Ga", "8e", 0.3319, 0, 0], ["Sn", "8g", 0.1659, 0.8324, 0.25]], "relaxed_in": "r²SCAN", "starting_structure": "a calculated one from the Alexandria database"}, "ground_state": {"method": "r²SCAN", "program": "dft", "energy_above_hull_meV_per_atom": 105, "magnetic_order": "none"}, "notes_on_the_results": {"notes": ["The plasma frequency is 10.13 eV along c, 6.80 along b and 6.68 along a, with a root mean square of 8.03. On their own k-mesh, these sums have 0.40 states per eV and atom at the Fermi level.", "The resistivity times λ is 6.43 × 10⁻¹⁶ Ω m² along c, 12.6 along b and 12.9 along a, with a harmonic mean of 9.62."]}, "run_times": {"this_property": ["r²SCAN single point with band energies, 23 runs (12 atoms, 160 k-points): from 13 s (bands at 52 k-points) to 2.0 min (bands at 1,831 k-points) on 16 vCPUs (Intel Xeon), summing to 23 min.", "BoltzTraP2, band interpolation and Boltzmann transport, 5 runs (12 atoms, 9 bands): from 8 s (52 irreducible k-points) to 36 s (2,207 irreducible k-points) on 4 vCPUs, summing to 88 s.", "BoltzTraP2, band interpolation and Boltzmann transport, 2 runs (12 atoms, 9 bands): 2.4 min (6,216 irreducible k-points) and 10 min (12,819 irreducible k-points) on 32 vCPUs.", "Together these used 13 vCPU-hours."]}}